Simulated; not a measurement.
{"material": "C2/m Sr₂Ru₃O₁₀(100) on I4/mcm CuAl₂(211)", "family": "joints between two conductors", "design": {"substrate": "CuAl2", "film": "Sr2Ru3O10", "fit": 1}, "method": "One abrupt interface between two stoichiometric slabs in vacuum, at 0 K, with the film strained to the substrate. Indices are on the axes of each space group's standard setting. Each crystal was relaxed beforehand in r²SCAN+rVV10 in VASP. The learned potential PET-MAD ranked its faces and endings, and with D3 chose the arrangement, and but for magnetic metals and some other magnets set the film's thinning and inner displacements and each slab's far face, which DFT holds as they are. r²SCAN+rVV10 in our DFT code (PAW, 480 eV, dipole correction) relaxed up to 6 Å on each side of the interface, and the same atoms of each slab alone, for up to three pairs of endings. The values are those of the pair with the highest work of separation less the cost of its two cuts, which is the potential's less what the bare slabs gain in DFT.", "check_against_measurements": {"summary": "The works were compared with published values for 30 pairs. The 6 pairs of solid elements, whose values rest on estimated surface energies, were 0.27 J/m² off (root mean square), but the 24 of a metal on a carbide, nitride or boride, mostly measured as liquid drops and then raised by 28% (the median by which the solid metals' calculated surface energies exceed their liquids' measured surface tensions), were 1.3 J/m² too high on average, and their differences hardly beat predicting none (1.15 against 1.26 J/m²). The work functions of 41 faces, nearly all of elements, were 0.31 eV off, and 0.11 eV too low on average. Works between other compounds, and the distance, are unchecked. About a fifth of the library was added after this comparison: most of its magnets, ordered alloys and semimetals, every crystal of over 24 atoms, and those with Pr, Nd or a noble gas.", "properties": {"work of separation": {"bar": "missed, with an error in a change of 1.18 J/m², against a bar of 0.45 and 1.44 for predicting no change", "least_change_taken_as_resolved": "1.45 J/m²"}, "contact potential": {"bar": "missed, with an error in a change of 0.41 eV, against a bar of 0.30 and 0.82 for predicting no change", "least_change_taken_as_resolved": "0.45 eV"}}}, "warnings": ["Nothing tests how far the two crystals would react in time, or whether this interface could be grown. Other faces, endings or oxygen contents can give very different values."], "caution": "Some of these results are doubtful; see the notes after them.", "substrate": {"formula": "CuAl2", "space_group": "I4/mcm", "lattice_lengths_A": [5.99, 5.99, 4.791], "face": "(211)", "cells_in_the_ending": 1, "outer_planes_before_relaxing": "CuAl, Al₂ at 0.6 Å, CuAl at 1.1 Å, CuAl at 2.4 Å", "on_the_relaxed_bare_face": "each element's outermost atom lies at a depth of 0.0 Å for Cu and 0.4 Å for Al", "bare_work_function_eV": 4.25}, "film": {"formula": "Sr2Ru3O10", "space_group": "C2/m", "lattice_lengths_A": [11.014, 5.528, 6.541], "face": "(100)", "cells_in_the_ending": 1, "outer_planes_before_relaxing": "SrO, O₂ at 0.5 Å, Ru₃O₄ at 1.9 Å", "on_the_relaxed_bare_face": "each element's outermost atom lies at a depth of 0.0 Å for O, 0.2 Å for Sr and 1.7 Å for Ru", "note": "The lattice lengths are the unstrained crystal's, and the bare levels the strained film's.", "bare_work_function_eV": 4.16}, "fit": "3 cells of Sr₂Ru₃O₁₀(100) on 3 of CuAl₂(211), with [011] along [11-3], in 110.3 Å² and 225 atoms; the film is strained by +4.4% and −2.6% in the plane and −0.7% along its normal", "values": {"work_of_separation_J_per_m2": 3.16, "shortest_distance_across_A": 1.73, "contact_potential_eV": -0.09}, "standard_errors": {}, "definitions": {"work_of_separation_J_per_m2": "The energy to part the interface into two relaxed slabs, with the film still strained.", "shortest_distance_across_A": "The shortest distance between an atom of the substrate and one of the film.", "contact_potential_eV": "The film's work function less the substrate's, on the bare faces that join."}, "search": ["the learned potential PET-MAD, with D3's dispersion, relaxed 32 placings, and has a work of separation of 3.32 J/m² for this one", "CuAl₂ ends, before relaxing and in one cell of its face, in CuAl, Al₂ at 0.6 Å, CuAl at 1.1 Å, CuAl at 2.4 Å", "Sr₂Ru₃O₁₀ ends, before relaxing and in one cell of its face, in SrO, O₂ at 0.5 Å, Ru₃O₄ at 1.9 Å"], "other_endings": [], "bonding": "shortest distance across 1.73 Å (O–Al, the film's atom first); contacts within 1.17 times their covalent radii and 0.7 Å of both atoms' shortest: O–Al 12.7 per nm² at 1.73–1.87 Å, O–Cu 2.7 per nm² at 1.97–2.30 Å, Sr–Cu 0.9 per nm² at 3.23 Å, Sr–Al 2.7 per nm² at 3.30–3.40 Å", "structure": {"cell_A": [[3.538, 7.555, 0.0], [-11.06, 7.555, 0.0], [0.0, 0.0, 40.32]], "symbols": "Cu Al Al Al Al Cu Cu Al Al Al Al Cu Cu Al Al Al Al Cu Cu Al Al Al Al Cu Cu Al Al Al Al Cu Cu Al Al Al Al Cu Cu Al Al Al Al Cu Cu Al Al Al Al Cu Cu Al Al Al Al Cu Cu Al Al Al Al Cu Cu Al Al Al Al Cu Cu Al Al Al Al Cu Cu Al Al Al Al Cu Cu Al Al Al Al Cu Cu Al Al Al Al Cu Sr O O O O O Ru Ru Ru O O O O O Sr Sr O O O O O Ru Ru Ru O O O O O Sr Sr O O O O O Ru Ru Ru O O O O O Sr Sr O O O O O Ru Ru Ru O O O O O Sr Sr O O O O O Ru Ru Ru O O O O O Sr Sr O O O O O Ru Ru Ru O O O O O Sr Sr O O O O O Ru Ru Ru O O O O O Sr Sr O O O O O Ru Ru Ru O O O O O Sr Sr O O O O O Ru Ru Ru O O O O O Sr", "substrate_atoms": 90, "positions_from_the_learned_potential_A": [[-7.81, 7.14, 7.16], [-5.38, 10.57, 7.53], [-6.76, 5.01, 7.72], [-10.28, 7.66, 7.61], [-2.97, 9.41, 7.94], [-5.65, 12.97, 8.16], [-2.0, 11.25, 9.43], [-8.02, 7.13, 9.66], [-5.65, 9.04, 9.96], [-4.45, 11.64, 10.08], [-6.97, 13.59, 10.33], [-3.21, 9.49, 10.56], [-4.41, 7.77, 11.75], [-1.99, 11.24, 11.96], [-8.04, 5.61, 12.25], [-1.99, 8.2, 12.36], [-4.5, 10.12, 12.69], [-6.97, 13.58, 12.86], [-3.26, 11.85, 14.08], [-4.29, 7.82, 14.24], [-2.06, 9.62, 14.53], [-5.68, 12.14, 14.42], [-6.91, 6.86, 14.91], [-4.44, 10.12, 15.31], [-5.56, 8.38, 16.39], [-3.9, 12.19, 16.58], [-6.23, 14.0, 18.34], [-3.43, 9.37, 17.79], [-6.1, 10.34, 18.57], [-9.04, 6.43, 16.11], [1.92, 7.14, 7.16], [0.81, 3.02, 7.53], [-8.09, 12.56, 7.72], [-0.55, 7.66, 7.61], [-7.84, 9.41, 7.94], [0.54, 5.42, 8.16], [-6.87, 11.25, 9.43], [1.71, 7.13, 9.66], [0.54, 1.49, 9.96], [1.74, 4.08, 10.08], [-0.77, 6.04, 10.33], [-8.07, 9.49, 10.56], [-9.28, 7.77, 11.75], [-6.85, 11.24, 11.96], [1.69, 5.61, 12.25], [-6.86, 8.2, 12.36], [-9.34, 10.19, 12.68], [-0.75, 6.02, 12.94], [-8.2, 11.86, 14.16], [-9.38, 7.99, 14.21], [-6.96, 9.69, 14.66], [0.43, 4.93, 15.14], [2.83, 6.68, 14.89], [-9.36, 10.38, 15.72], [-10.59, 8.35, 16.41], [-7.17, 11.89, 16.6], [-0.24, 6.22, 17.75], [-8.13, 8.61, 16.92], [-0.38, 2.82, 17.57], [2.59, 6.37, 17.32], [-2.94, 7.14, 7.16], [-4.05, 3.02, 7.53], [-1.9, 5.01, 7.72], [-5.41, 7.66, 7.61], [-1.64, 1.86, 7.94], [-4.33, 5.42, 8.16], [-0.67, 3.69, 9.43], [-3.15, 7.13, 9.66], [-0.78, 9.04, 9.96], [-3.12, 4.08, 10.08], [-5.64, 6.04, 10.33], [-1.88, 1.94, 10.56], [0.46, 7.77, 11.75], [-0.66, 3.68, 11.96], [-3.17, 5.61, 12.25], [-0.66, 0.65, 12.36], [-3.15, 2.58, 12.66], [-5.63, 6.06, 12.89], [-1.89, 4.28, 14.08], [0.32, 7.81, 14.22], [-0.56, 2.27, 14.55], [-4.32, 4.57, 14.44], [-2.04, 6.49, 15.21], [-3.15, 2.56, 15.22], [-0.91, 8.41, 16.43], [-2.45, 4.57, 17.65], [-4.62, 6.2, 16.41], [1.54, 8.42, 16.5], [-5.01, 3.44, 16.87], [-2.65, 7.04, 17.48], [-1.84, 3.79, 33.02], [-2.98, 6.18, 33.16], [0.6, 7.8, 32.9], [1.86, 5.28, 32.71], [-0.81, 5.7, 31.68], [0.54, 3.19, 31.73], [-0.07, 1.44, 31.45], [-8.65, 11.39, 31.49], [1.0, 6.56, 31.49], [-1.9, 2.22, 31.21], [-3.24, 4.65, 31.11], [1.49, 5.1, 30.35], [-8.27, 10.17, 30.03], [0.05, 1.48, 29.65], [-0.82, 4.12, 29.62], [1.85, 7.95, 28.06], [-2.5, 3.07, 28.06], [0.62, 4.4, 27.65], [-9.12, 9.44, 27.4], [-0.64, 2.34, 26.32], [-1.78, 4.86, 26.29], [-2.44, 3.1, 26.21], [0.02, 5.54, 26.2], [1.15, 3.18, 26.22], [-4.24, 3.87, 26.11], [0.45, 8.89, 26.13], [-0.78, 6.84, 25.03], [0.55, 4.33, 24.78], [-2.38, 3.14, 24.37], [-3.19, 5.82, 24.37], [-9.0, 11.82, 22.99], [1.32, 7.17, 22.75], [-1.88, 5.47, 22.08], [-0.47, 2.76, 22.07], [-2.93, 3.41, 20.92], [2.05, 8.38, 20.35], [1.3, 6.76, 20.99], [0.28, 1.49, 20.83], [-1.15, 4.17, 20.91], [-9.03, 9.95, 21.02], [0.6, 4.98, 21.06], [-0.17, 2.92, 19.33], [-10.01, 7.83, 19.4], [1.21, 6.3, 18.71], [0.02, 9.28, 19.33], [-4.35, 8.83, 33.02], [-5.49, 11.22, 33.16], [-5.45, 5.28, 32.9], [-0.64, 10.32, 32.71], [-3.32, 10.74, 31.68], [-1.97, 8.22, 31.73], [-2.58, 6.47, 31.45], [-0.1, 8.88, 31.49], [-5.05, 4.04, 31.49], [-4.41, 7.25, 31.21], [-5.75, 9.68, 31.11], [-1.02, 10.14, 30.35], [0.28, 7.65, 30.03], [-2.46, 6.52, 29.65], [-3.33, 9.16, 29.62], [-4.2, 5.43, 28.06], [-5.01, 8.1, 28.06], [-1.88, 9.43, 27.65], [-0.57, 6.92, 27.4], [-3.15, 7.38, 26.32], [-4.29, 9.9, 26.29], [-4.95, 8.14, 26.21], [-2.48, 10.58, 26.2], [-1.36, 8.22, 26.22], [-6.74, 8.9, 26.11], [-5.6, 6.37, 26.13], [-3.29, 11.87, 25.03], [-1.96, 9.36, 24.78], [-4.89, 8.17, 24.37], [-5.7, 10.85, 24.37], [-0.53, 8.99, 22.93], [-4.72, 4.52, 22.92], [-4.3, 10.43, 22.26], [-2.95, 7.95, 22.03], [-5.51, 8.42, 20.91], [-4.08, 5.88, 20.39], [-4.69, 4.25, 21.19], [-2.33, 6.71, 20.66], [-3.72, 9.28, 20.84], [-0.53, 7.47, 20.74], [-1.82, 10.06, 20.81], [-2.92, 8.2, 19.1], [-1.55, 5.52, 18.92], [-3.95, 3.87, 18.2], [-6.25, 6.7, 19.35], [-6.86, 13.86, 33.02], [-0.48, 1.14, 33.16], [-7.95, 10.32, 32.9], [-6.69, 7.8, 32.71], [-9.36, 8.22, 31.68], [-8.02, 5.71, 31.73], [-5.09, 11.51, 31.45], [-6.15, 6.36, 31.49], [-7.56, 9.08, 31.49], [-6.91, 12.29, 31.21], [2.8, 7.16, 31.11], [-7.07, 7.62, 30.35], [-5.77, 5.13, 30.03], [-4.96, 11.55, 29.65], [-9.37, 6.64, 29.62], [-6.71, 10.46, 28.06], [-7.52, 13.14, 28.06], [-7.93, 6.91, 27.65], [-3.07, 11.96, 27.4], [-5.66, 12.41, 26.32], [-10.33, 7.38, 26.29], [-7.45, 13.18, 26.21], [-8.53, 8.06, 26.2], [-7.4, 5.7, 26.22], [1.81, 6.38, 26.11], [-8.1, 11.41, 26.13], [-9.33, 9.36, 25.03], [-8.0, 6.85, 24.78], [-7.4, 13.21, 24.37], [-0.68, 0.78, 24.37], [-6.52, 6.42, 23.03], [-7.27, 9.65, 23.03], [-10.4, 7.93, 22.38], [-5.46, 12.8, 22.14], [-7.99, 13.42, 20.93], [-6.6, 10.81, 20.24], [-7.26, 9.26, 21.34], [-4.72, 11.6, 20.79], [-9.71, 6.74, 21.07], [-6.52, 4.92, 20.88], [-7.85, 7.48, 21.18], [-5.29, 13.09, 19.51], [-4.36, 10.34, 19.04], [-7.06, 8.87, 18.3], [-8.92, 11.65, 19.4]], "relaxed_positions_A": [[-7.81, 7.14, 7.16], [-5.38, 10.57, 7.53], [-6.76, 5.01, 7.72], [-10.28, 7.66, 7.61], [-2.97, 9.41, 7.94], [-5.65, 12.97, 8.16], [-2.0, 11.25, 9.43], [-8.02, 7.13, 9.66], [-5.65, 9.04, 9.96], [-4.45, 11.64, 10.08], [-6.97, 13.59, 10.33], [-3.21, 9.49, 10.56], [-4.41, 7.77, 11.75], [-1.99, 11.24, 11.96], [-8.04, 5.61, 12.25], [-1.99, 8.2, 12.36], [-4.49, 10.15, 12.69], [-6.97, 13.6, 12.86], [-3.24, 11.86, 14.08], [-4.29, 7.86, 14.26], [-2.06, 9.59, 14.59], [-5.65, 12.27, 14.49], [-6.85, 6.87, 14.96], [-4.45, 10.17, 15.3], [-5.45, 8.4, 16.48], [-3.81, 12.18, 16.59], [-6.12, 14.04, 18.42], [-3.37, 9.45, 17.91], [-6.07, 10.43, 18.59], [-8.94, 6.48, 16.21], [1.92, 7.14, 7.16], [0.81, 3.02, 7.53], [-8.09, 12.56, 7.72], [-0.55, 7.66, 7.61], [-7.84, 9.41, 7.94], [0.54, 5.42, 8.16], [-6.87, 11.25, 9.43], [1.71, 7.13, 9.66], [0.54, 1.49, 9.96], [1.74, 4.08, 10.08], [-0.77, 6.04, 10.33], [-8.07, 9.49, 10.56], [-9.28, 7.77, 11.75], [-6.85, 11.24, 11.96], [1.69, 5.61, 12.25], [-6.86, 8.2, 12.36], [-9.3, 10.19, 12.75], [-0.73, 6.03, 12.94], [-8.16, 11.91, 14.18], [-9.32, 7.97, 14.26], [-6.89, 9.75, 14.68], [0.47, 4.91, 15.07], [2.92, 6.71, 15.0], [-9.31, 10.37, 15.68], [-10.54, 8.4, 16.51], [-7.12, 12.0, 16.67], [-0.29, 6.22, 17.96], [-8.05, 8.65, 16.95], [-0.35, 2.93, 17.68], [2.63, 6.49, 17.45], [-2.94, 7.14, 7.16], [-4.05, 3.02, 7.53], [-1.9, 5.01, 7.72], [-5.41, 7.66, 7.61], [-1.64, 1.86, 7.94], [-4.33, 5.42, 8.16], [-0.67, 3.69, 9.43], [-3.15, 7.13, 9.66], [-0.78, 9.04, 9.96], [-3.12, 4.08, 10.08], [-5.64, 6.04, 10.33], [-1.88, 1.94, 10.56], [0.46, 7.77, 11.75], [-0.66, 3.68, 11.96], [-3.17, 5.61, 12.25], [-0.66, 0.65, 12.36], [-3.16, 2.58, 12.67], [-5.63, 6.06, 12.91], [-1.88, 4.28, 14.09], [0.42, 7.8, 14.25], [-0.54, 2.26, 14.59], [-4.32, 4.57, 14.45], [-2.01, 6.54, 15.17], [-3.15, 2.55, 15.21], [-0.84, 8.39, 16.46], [-2.49, 4.72, 17.96], [-4.58, 6.17, 16.44], [1.59, 8.52, 16.59], [-4.91, 3.46, 16.94], [-2.66, 7.13, 17.43], [-1.75, 3.41, 33.2], [-2.89, 5.8, 33.34], [0.69, 7.42, 33.08], [1.95, 4.91, 32.89], [-0.72, 5.32, 31.86], [0.63, 2.81, 31.91], [0.02, 1.06, 31.63], [-8.56, 11.02, 31.67], [1.09, 6.18, 31.67], [-1.81, 1.84, 31.39], [-3.15, 4.27, 31.29], [1.58, 4.72, 30.53], [-8.18, 9.79, 30.22], [0.14, 1.1, 29.83], [-0.73, 3.74, 29.8], [1.94, 7.57, 28.24], [-2.41, 2.69, 28.24], [0.71, 4.02, 27.83], [-9.03, 9.06, 27.58], [-0.55, 1.96, 26.5], [-1.69, 4.48, 26.47], [-2.35, 2.72, 26.4], [0.11, 5.16, 26.39], [1.24, 2.8, 26.4], [-4.15, 3.49, 26.29], [0.54, 8.51, 26.31], [-0.69, 6.46, 25.21], [0.64, 3.95, 24.96], [-2.29, 2.76, 24.55], [-3.1, 5.44, 24.55], [-9.02, 11.71, 23.05], [1.29, 7.14, 22.91], [-1.85, 5.49, 22.22], [-0.39, 2.82, 22.17], [-2.88, 3.41, 21.07], [2.08, 8.39, 20.46], [1.33, 6.8, 21.14], [0.33, 1.51, 20.93], [-1.11, 4.19, 21.02], [-8.99, 9.97, 21.05], [0.63, 5.03, 21.14], [-0.13, 2.95, 19.44], [-9.99, 7.81, 19.54], [1.22, 6.35, 18.81], [0.08, 9.25, 19.43], [-4.26, 8.45, 33.2], [-5.4, 10.84, 33.34], [-5.36, 4.9, 33.08], [-0.55, 9.94, 32.89], [-3.23, 10.36, 31.86], [-1.88, 7.84, 31.91], [-2.49, 6.09, 31.63], [-0.01, 8.5, 31.67], [-4.96, 3.66, 31.67], [-4.32, 6.87, 31.39], [-5.66, 9.3, 31.29], [-0.93, 9.76, 30.53], [0.37, 7.27, 30.22], [-2.37, 6.14, 29.83], [-3.24, 8.78, 29.8], [-4.11, 5.05, 28.24], [-4.92, 7.73, 28.24], [-1.79, 9.05, 27.83], [-0.47, 6.54, 27.58], [-3.06, 7.0, 26.5], [-4.19, 9.52, 26.47], [-4.86, 7.76, 26.4], [-2.39, 10.2, 26.39], [-1.27, 7.84, 26.4], [-6.65, 8.52, 26.29], [-5.51, 6.0, 26.31], [-3.2, 11.5, 25.21], [-1.87, 8.98, 24.96], [-4.8, 7.79, 24.55], [-5.61, 10.48, 24.55], [-0.45, 9.09, 23.03], [-4.73, 4.44, 22.98], [-4.25, 10.42, 22.36], [-2.93, 7.97, 22.22], [-5.45, 8.39, 21.09], [-4.0, 5.86, 20.42], [-4.65, 4.24, 21.22], [-2.32, 6.8, 20.87], [-3.67, 9.27, 20.96], [-0.53, 7.51, 20.9], [-1.78, 10.07, 20.84], [-2.84, 8.22, 19.13], [-1.5, 5.55, 19.21], [-3.93, 3.85, 18.35], [-6.12, 6.71, 19.43], [-6.77, 13.48, 33.2], [-0.39, 0.76, 33.34], [-7.86, 9.94, 33.08], [-6.6, 7.42, 32.89], [-9.27, 7.84, 31.86], [-7.93, 5.33, 31.91], [-5.0, 11.13, 31.63], [-6.05, 5.98, 31.67], [-7.47, 8.7, 31.67], [-6.82, 11.91, 31.39], [2.89, 6.79, 31.29], [-6.98, 7.24, 30.53], [-5.68, 4.75, 30.22], [-4.87, 11.17, 29.83], [-9.28, 6.26, 29.8], [-6.62, 10.09, 28.24], [-7.43, 12.76, 28.24], [-7.84, 6.54, 27.83], [-2.98, 11.58, 27.58], [-5.57, 12.03, 26.5], [-10.24, 7.0, 26.47], [-7.36, 12.8, 26.4], [-8.44, 7.68, 26.39], [-7.31, 5.32, 26.4], [1.9, 6.01, 26.29], [-8.01, 11.03, 26.31], [-9.24, 8.98, 25.21], [-7.91, 6.47, 24.96], [-7.31, 12.83, 24.55], [-0.59, 0.4, 24.55], [-6.47, 6.39, 23.08], [-7.32, 9.68, 23.09], [-10.33, 7.98, 22.51], [-5.42, 12.81, 22.21], [-7.96, 13.44, 21.1], [-6.59, 10.78, 20.28], [-7.21, 9.25, 21.4], [-4.69, 11.61, 20.88], [-9.7, 6.78, 21.19], [-6.49, 4.93, 20.94], [-7.8, 7.5, 21.19], [-5.26, 13.09, 19.59], [-4.34, 10.41, 19.09], [-6.85, 8.85, 18.24], [-8.86, 11.73, 19.51]], "largest_force_eV_per_A": 0.072}, "notes_on_the_results": {"warnings": ["The joined cell has rearranged, moving an atom of Cu in CuAl₂ by 2.6 Å and an atom of O in Sr₂Ru₃O₁₀ by 1.5 Å, and another search could end elsewhere.", "The crystals have begun to react or mix, and the values include that. These atoms have lost at least half of their shortest bonds to their own crystal, and are bonded to the other: 2 O of Sr₂Ru₃O₁₀ (from Ru to Al)."]}, "run_times": ["structure search with the learned potential PET-MAD and D3 (225 atoms): 815 s on 16 vCPUs (AMD EPYC).", "r²SCAN+rVV10 relaxation of a slab in our DFT code, 3 runs (90 to 225 atoms): 261 to 1,662 s each on 16 vCPUs (Intel Xeon).", "r²SCAN+rVV10 single point of a slab in our DFT code (225 atoms): 773 s on 60 vCPUs (Intel Xeon).", "r²SCAN+rVV10 single point of a slab in our DFT code, 2 runs (90 to 135 atoms): 122 to 567 s each on 16 vCPUs (Intel Xeon)."]}